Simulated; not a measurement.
{"formula": "Eu2O2(SO4)", "space_group": "C2/c", "property": "relaxed structure and ground state", "method": {"name": "optB88-vdW", "program": "VASP 6.6.1", "in_general": "The crystal is relaxed with density functional theory in VASP, a plane-wave PAW code, using optB88-vdW, a nonlocal van der Waals functional, with spin. DFT starts from a learned potential's guess (PET-MAD or PET-OMat) where that lies near the starting structure, and from the starting structure too where the guess goes far. A few collinear magnetic orders are tried wherever a moment survives, and the relaxation keeps the starting symmetry unless such an order lowers it. All this is at 0 K, for perfectly ordered crystals, without zero-point energy, spin–orbit coupling or a Hubbard U. VASP gives the energies, forces and stresses, and our own optimiser moves the atoms and the cell, with the stress corrected for the finite cutoff.", "caveats": ["The ground state's runs didn't search the filling of the open d or f shell, so a state of lower energy, perhaps with a gap, may have been missed."]}, "caution": "Some of these results are doubtful; see the notes after them.", "structure": {"cell": {"a": 13.725, "b": 4.232, "c": 8.209, "beta": 107.72}, "sites": [["Eu", "8f", 0.1692, 0.0096, 0.0842], ["S", "4e", 0, 0.446, 0.25], ["O", "8f", 0.001, 0.2369, 0.3983], ["O", "8f", 0.094, 0.3567, 0.7962], ["O", "8f", 0.245, 0.481, 0.6224]], "relaxed_in": "optB88-vdW", "starting_structure": "a measured one from the Crystallography Open Database", "before_relaxation": {"space_group": "C2/c", "cell": {"a": 13.67, "b": 4.193, "c": 8.139, "beta": 107.46}, "sites": [["Eu", "8f", 0.1698, 0.0046, 0.0847], ["S", "4e", 0, 0.4598, 0.25], ["O", "8f", 0.0003, 0.2309, 0.3951], ["O", "8f", 0.0925, 0.3553, 0.7958], ["O", "8f", 0.2461, 0.4889, 0.6237]]}}, "values": {"volume_Å3_per_atom": 12.62, "density_g_per_cm3": 6.32, "formation_energy_eV_per_atom": -2.562, "band_gap_eV": 0.0, "magnetic_order": "ferromagnetic", "net_spin_moment_μB_per_formula_unit": 12.0, "largest_atomic_spin_moment_μB": 6.05}, "measured": ["Measured at an unlisted temperature: a = 13.670 Å, b = 4.193 Å, c = 8.139 Å and β = 107.46° (Zeitschrift für anorganische und allgemeine Chemie 628, 2171, 2002; COD 1531329). The relaxed volume is 2.1% larger. In the measured cell, the relaxed fractional coordinates put every atom within 0.06 Å of its measured place."], "notes_on_the_results": {"notes": ["Relaxed Eu₂O₂(SO₄): space group C2/c, 18 atoms in the primitive cell, 12.62 Å³ per atom, 6.32 g/cm³", "Neighbours: Eu has 8 O at 2.30 to 2.75 Å [1 more O at 3.15 Å]. S has 4 O (2 at 1.49 and 2 at 1.50 Å). O1 has 1 S at 1.50 Å and 2 Eu at 2.57 Å. O2 has 1 S at 1.49 Å and 2 Eu at 2.71 and 2.75 Å. O3 has 4 Eu (1 at 2.30, 2 at 2.34 and 1 at 2.37 Å). The shortest Eu–Eu distance is 3.58 Å.", "Formation energy: −2.562 eV per atom, from bcc Eu (space group Im-3m, antiferromagnetic in optB88-vdW), orthorhombic S₈ (space group Fddd) and O₂ molecules.", "A moment of about 6 μB marks Eu as trivalent, or nearly so. The real trivalent ion has no moment in its ground state, since its orbital moment, which is left out here, cancels its spin. Functionals also tend to put its one empty majority-spin 4f level too low, which can make a gap far too narrow.", "Magnetism: undecided, since the lowest states are too close to rank with confidence. One has opposed spins and no net moment, and the results here are for another, which is ferromagnetic, with a net moment of 12.00 μB per formula unit (μ₀M = 1.232 T). The moments within atomic spheres, whose radii are about 0.4 of each atom's shortest bond and so grow with it, are Eu 6.05, O3 −0.25 μB.", "This is the lowest state found from 11 collinear starts. On the structure relaxed from parallel spins, rougher runs with fewer k-points give the states these energies in meV per Eu, by the share of Eu–Eu pairs that are opposed: parallel, 0; none at 3.58 Å, none at 3.62 Å and all at 4.42 Å, +1.8; half at 3.58 Å, half at 3.62 Å and half at 4.42 Å, +66; all at 3.58 Å, none at 3.62 Å and all at 4.42 Å, +81. With the full k-points, and relaxed only where that promised a gain, the best other state lies 1.1 meV per Eu higher. The list leaves out further states, from +82 up.", "Band gap (optB88-vdW): none, as the valence and conduction bands overlap, by at least 0.13 eV. The density of states at the Fermi level, averaged over about 0.1 eV, is 1.00 per eV per atom. Its spin polarisation is 100%, in favour of the majority spin. It is a half-metal: the minority spin has a gap of 5.00 eV, with the Fermi level 1.12 eV above the gap's lower edge. But optB88-vdW puts europium's filled 4f states too high, which often closes a gap, and makes what is said of the two spins unreliable. The electrons here nearly fill whole bands, so the real crystal may well be a semiconductor."], "on_the_method": {"caveats": ["A moment of about 6 μB marks Eu as trivalent, or nearly so. The real trivalent ion has no moment in its ground state, since its orbital moment, which is left out here, cancels its spin. Functionals also tend to put its one empty majority-spin 4f level too low, which can make a gap far too narrow.", "The density of states at the Fermi level, averaged over about 0.1 eV, is 1.00 per eV per atom. Its spin polarisation is 100%, in favour of the majority spin. It is a half-metal: the minority spin has a gap of 5.00 eV, with the Fermi level 1.12 eV above the gap's lower edge. But optB88-vdW puts europium's filled 4f states too high, which often closes a gap, and makes what is said of the two spins unreliable."]}}, "run_times": {"this_calculation": ["VASP, optB88-vdW single point, 17 runs (spin-polarised): from 2.7 min (18 atoms, 72 k-points, light settings) to 31 min (36 atoms, 120 k-points) on 32 vCPUs, summing to 3.2 h.", "The learned potential PET-OMat, finite-difference Hessian to precondition DFT's relaxation (18 atoms): 12 s on 4 vCPUs (AMD EPYC).", "VASP, optB88-vdW relaxation (18 atoms, 108 k-points, spin-polarised, 4 steps): 14 min on 32 vCPUs (Intel Xeon).", "VASP, optB88-vdW single point with band energies (18 atoms, 240 k-points, bands at 250 k-points, spin-polarised): 25 min on 32 vCPUs (AMD EPYC).", "Together these used 122 vCPU-hours."]}}